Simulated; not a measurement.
{"formula": "BaRuGaP", "space_group": "P4/nmm", "property": "band gap", "method": {"name": "HSE06, without phonons or spin–orbit coupling", "program": "dft", "known_error": "In our tests HSE06 closed several narrow gaps, of up to 0.3 eV, and an optical one of 0.75 eV. A zero can also be false where the real crystal has a lower symmetry."}, "structure": {"origin_choice": 2, "cell": {"a": 3.998, "c": 12.065}, "sites": [["Ba", "2c", 0.25, 0.25, 0.2438], ["Ru", "2a", 0.75, 0.25, 0], ["Ga", "2b", 0.75, 0.25, 0.5], ["P", "2c", 0.25, 0.25, 0.903]], "relaxed_in": "r²SCAN", "starting_structure": "a calculated one from the Alexandria database"}, "values": {"band_gap_eV": 0.0}, "ground_state": {"method": "r²SCAN", "program": "dft", "energy_above_hull_meV_per_atom": 123, "band_gap_eV": 0.0, "magnetic_order": "none"}, "run_times": {"this_property": ["HSE06 single point with band energies (8 atoms, 147 k-points, bands at 9 k-points): 24 s on 16 vCPUs (AMD EPYC)."]}}